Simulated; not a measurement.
{"formula": "LaP", "space_group": "Fm-3m", "property": "plasma frequency and Fermi velocity", "method": {"name": "r²SCAN+rVV10", "program": "The DFT code and BoltzTraP2 26.3.1", "known_error": "In our tests on 28 metals, its plasma frequencies missed the measured ones by 13% in the median and were mostly too high, most of all in the magnets Fe and FeSn, at 1.7 and 2.6 times the measured."}, "caution": "Some of these results are doubtful; see the notes after them.", "values": {"plasma_frequency_eV": null, "rms_fermi_velocity_1e5_m_per_s": null, "resistivity_times_mean_free_path_1e-16_ohm_m2": null}, "structure": {"cell": {"a": 6.05}, "sites": [["La", "4a", 0, 0, 0], ["P", "4b", 0.5, 0.5, 0.5]], "relaxed_in": "r²SCAN+rVV10", "starting_structure": "a measured one from the Crystallography Open Database"}, "ground_state": {"method": "r²SCAN+rVV10", "program": "dft", "energy_above_hull_meV_per_atom": 0, "magnetic_order": "none"}, "notes_on_the_results": {"notes": ["BoltzTraP2 interpolated the bands from 2024 irreducible k-points. The sums over the Fermi surface are at 300 K, without spin–orbit coupling. The plasma frequency is Drude's, unscreened. All electrons are taken to have one mean free path λ, which isn't calculated. Correlations that make electrons heavier are left out. The figures below failed a check, so they are only a guide, and aren't given as values.", "The plasma frequency is 0.25 eV in all directions. The root-mean-square velocity is 2.70 × 10⁵ m/s.", "The resistivity times λ is 2300 × 10⁻¹⁶ Ω m² in all directions. A product of over 999 isn't given as a value, since it is only rough, and the k-mesh's noise can make it far too low.", "With under 0.02 states per eV and atom at the Fermi level the sums are unsure, since the k-meshes may miss or misjudge such small pockets of carriers. The valence and conduction bands overlap by next to nothing, if at all, so the number of carriers depends strongly on the temperature.", "The remaining notes are on the crystal's structure and ground state.", "The ground state's bands, in r²SCAN+rVV10, touch or overlap only slightly, and that functional can close a real gap."]}, "run_times": {"this_property": ["r²SCAN+rVV10 single point with band energies, 8 runs (2 atoms, 9×9×9 k-mesh): from 2 s (bands at 56 k-points) to 7 s (bands at 320 k-points) on 4 vCPUs (AMD EPYC), summing to 25 s.", "r²SCAN+rVV10 single point with band energies (2 atoms, 9×9×9 k-mesh, bands at 2,024 k-points): 4 s on 16 vCPUs (AMD EPYC).", "BoltzTraP2, band interpolation and Boltzmann transport, 5 runs (2 atoms, 4 bands): from 5 s (120 irreducible k-points) to 53 s (2,024 irreducible k-points) on 4 vCPUs (AMD EPYC), summing to 83 s.", "Together these used 8.3 vCPU-minutes."]}}